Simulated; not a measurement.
{"formula": "BaCa2LaAu4", "space_group": "R-3m", "property": "relaxed structure and formation energy", "method": {"name": "r²SCAN", "program": "dft", "known_error": "On alloys and other crystals with few anions or none in our tests, it missed measured formation enthalpies by 0.05 eV per atom and volumes by 1.5% on average. Its competing phases and elements may have used any of our builds. Put on one zero, their energies agreed within 0.13 meV per atom in nine of ten, but about one magnetic run in fifty ended in another state."}, "notes": ["The values with spin–orbit coupling rest on a further run, with no atom moved. All the others leave it out.", "The hull is built from a list of measured and predicted phases of these elements, in the same method. Most of those were relaxed by a learned potential and then loosely by DFT, which in a few left the potential's cell as it was.", "In our tests the cohesive energies of 22 transition metals missed by 0.4 eV per atom on average, and a compound carries its elements' errors in proportion.", "The states at the Fermi level are averaged over about 0.1 eV.", "A label such as Au1 counts that element's sites, in the structure's order.", "Our list of phases has no other structure of this formula, so none was compared."], "values": {"formation_energy_eV_per_atom": -0.8, "energy_above_hull_meV_per_atom": 51, "cohesive_energy_eV_per_atom": 3.78, "band_gap_eV": 0.0, "states_at_fermi_level_per_eV_per_atom": 0.56, "unenhanced_sommerfeld_coefficient_mJ_per_K2_per_mol_of_atoms": 1.32, "density_g_per_cm3": 8.73, "volume_Å3_per_atom": 27.19, "magnetic_order": "none", "formation_energy_with_spin_orbit_eV_per_atom": -0.801, "band_gap_with_spin_orbit_eV": 0.0, "states_at_fermi_level_with_spin_orbit_per_eV_per_atom": 0.63, "dimensions_of_bonding": 3, "is_polar": false, "nearest_neighbours_Å": {"La–Au": 3.05, "Ca–Au": 3.1, "Ba–Au": 3.42}, "neighbours": {"Ba": "8 Au (6 at 3.42 and 2 at 3.52 Å) and 6 Ca at 3.91 Å", "Ca": "7 Au (3 at 3.10, 3 at 3.13 and 1 at 3.40 Å), 3 La at 3.69 Å and 3 Ba at 3.91 Å", "La": "8 Au (2 at 3.05 and 6 at 3.21 Å) and 6 Ca at 3.69 Å", "Au1": "4 Ca (3 at 3.13 and 1 at 3.40 Å), 3 La at 3.21 Å, 3 Au at 3.50 Å and 1 Ba at 3.52 Å", "Au2": "1 La at 3.05 Å, 3 Ca at 3.10 Å, 3 Ba at 3.42 Å and 3 Au at 3.50 Å"}, "lowest_mixture_of_other_formulas": [{"formula": "CaLaAu2", "space_group": "P2_1/m", "share_of_atoms": 0.5, "formation_energy_eV_per_atom": -0.883, "structure_is_by_analogy": true}, {"formula": "BaAu", "space_group": "Pnma", "share_of_atoms": 0.25, "formation_energy_eV_per_atom": -0.789, "structure_is_from": "the Materials Project"}, {"formula": "CaAu", "space_group": "P2_1/m", "share_of_atoms": 0.25, "formation_energy_eV_per_atom": -0.853, "structure_is_by_analogy": true}], "energy_above_that_mixture_meV_per_atom": 51}, "structure": {"cell": {"a": 5.156, "c": 28.354}, "sites": [["Ba", "3a", 0, 0, 0], ["Ca", "6c", 0, 0, 0.2439], ["La", "3b", 0, 0, 0.5], ["Au", "6c", 0, 0, 0.124], ["Au", "6c", 0, 0, 0.3925]], "relaxed_in": "r²SCAN", "before_relaxation": {"source": "a calculated one from the Alexandria database", "space_group": "R-3m", "cell": {"a": 5.237, "c": 27.926}, "sites": [["Ba", "3a", 0, 0, 0], ["Ca", "6c", 0, 0, 0.2449], ["La", "3b", 0, 0, 0.5], ["Au", "6c", 0, 0, 0.127], ["Au", "6c", 0, 0, 0.3902]]}}, "notes_on_the_results": {"notes": ["DFT reaches this structure both by itself and after a learned potential has taken the relaxation's first steps. No distortion of lower symmetry was looked for, except any that an order of spins or orbitals brings, so the crystal may be unstable against one.", "The formation energy is relative to bcc Ba, fcc Ca, double hcp La and fcc Au.", "No lower state came from starting with parallel spins."]}, "run_times": {"relaxation_and_ground_state": ["The learned potential PET-MAD, first guess at the structure, which DFT may not use (8 atoms): 11 s on 4 vCPUs (AMD EPYC).", "r²SCAN single point, 6 runs (8 atoms): from 10 s (49 k-points, spin-polarised) to 19 s (400 k-points) on 4 vCPUs (AMD EPYC), summing to 86 s.", "r²SCAN relaxation, 2 runs (8 atoms, 196 k-points): 8 s (2 steps) and 13 s (8 steps) on 16 vCPUs (AMD EPYC).", "r²SCAN relaxation (8 atoms, 75 k-points, 3 steps): 10 s on 4 vCPUs (AMD EPYC).", "r²SCAN single point with band energies (8 atoms, 256 k-points, bands at 150 k-points): 11 s on 16 vCPUs (AMD EPYC).", "r²SCAN single point with density of states (8 atoms, 100 k-points, 800-point k-mesh for the density of states): 22 s on 4 vCPUs (AMD EPYC).", "r²SCAN+SOC single point with density of states (8 atoms, 100 k-points, 800-point k-mesh for the density of states): 18 s on 16 vCPUs (AMD EPYC).", "Together these used 22 vCPU-minutes."]}}